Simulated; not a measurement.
{"formula": "Mg2Ag5", "space_group": "C2/c", "property": "optical response and colour of a metal", "method": {"name": "r²SCAN", "program": "dft", "known_error": "In our tests on 21 metals, its reflectance near 633 nm missed the measured one by 4 percentage points in the median, but by 19 to 28 in copper, TiN and AuAl₂, and in an earlier test by 38 in VN."}, "notes": ["The spectrum is that of independent particles, without local fields or spin–orbit coupling. The free electrons' damping isn't calculated, but taken as 0.1 eV. The transitions between bands are smeared by 0.1 eV, and their lifetimes, which would smooth peaks and dips, are left out.", "A reflectance is a flat surface's at normal incidence, and the colour is that of its mirror reflection in daylight. They and ε are means over polarisations. The film is free-standing and has that mean ε, and the sunlight is AM1.5G. The sphere is far smaller than the wavelength, and a value for a range is a mean over photon energy.", "r²SCAN puts the filled d bands of Ag too high, so any transitions from them begin too low, in a true metal by some tenths of an eV.", "The lowest plasmon is taken as the first energy at which ε₁ rises through zero with an ε₂ under 2, or under 5 if that zero is sharp. The strongest peak of energy loss can lie far higher."], "structure": {"cell": {"a": 13.083, "b": 4.968, "c": 7.598, "beta": 94.09}, "sites": [["Mg", "8f", 0.0774, 0.1851, 0.1044], ["Ag", "4e", 0, 0.6796, 0.25], ["Ag", "8f", 0.1416, 0.3218, 0.4625], ["Ag", "8f", 0.2128, 0.176, 0.8193]], "relaxed_in": "r²SCAN", "starting_structure": "a calculated one from the Alexandria database"}, "values": {"unscreened_plasma_energy_of_free_electrons_eV": 7.26, "least_unscreened_plasma_energy_over_polarisations_eV": 6.26, "polarisation_of_plasmon_and_onset": "in the direction in which the crystal conducts best", "lowest_plasmon_eV": 7.59, "interband_onset_eV": null, "reflectance_percent": {"450 nm": 79, "550 nm": 88, "633 nm": 91, "650 nm": 91}, "permittivity_at_633_nm": {"ε1": -22, "ε2": 5.1}, "interband_ε2": {"0.5 eV": 92, "0.75 eV": 52, "1 eV": 39, "1.25 eV": 21, "1.5 eV": 13, "2 eV": 4.1, "3 eV": 3.0, "5 eV": 3.4}, "plasmonic_quality_−ε1/ε2_at_633_nm": 4.3, "colour_CIELAB": {"L*": 95, "a*": 0, "b*": 6, "C*": 6}, "sunlight_absorbed_by_an_opaque_piece_percent": 13, "daylight_through_a_10_nm_film_percent": 42, "width_of_hyperbolic_range_eV": 0.0, "absorption_of_a_small_sphere_in_water_um2_per_um3": {"400 to 700 nm": 19, "700 to 1350 nm": 1.2}, "mean_interband_ε2_from_800_to_2500_nm": 39}, "ground_state": {"method": "r²SCAN", "program": "dft", "energy_above_hull_meV_per_atom": 22, "magnetic_order": "none"}, "notes_on_the_results": {"notes": ["The free electrons' plasma energy is 7.26 eV (7.9 at 43° from a, 7.5 along b and 6.3 at 39° from c). The plasmon is given for light polarised in the direction in which the crystal conducts best. With the transitions between bands, the lowest plasmon lies at 7.59 eV, where that polarisation's ε₁ rises through zero and ε₂, with the free electrons' part, is 1.5.", "Up to 8 eV, the mean ε₂ of the transitions between bands has a local peak of 3.5 at 4.6 eV. For light polarised in the direction in which the crystal conducts best, the ε₂ of the transitions between bands is already over 1 at 0.3 eV, the lowest energy that is looked at, so no onset is given. A clear window, in which it stays under 1 just above the plasmon, is looked for only where the plasmon lies under 5 eV.", "At 633 nm, depending on the polarisation, the reflectance runs from 90 to 92%, a contrast of 2 points.", "Between 0.5 and 5 eV, a small sphere of it in water absorbs with its most prominent peak at 3.61 eV, where its cross-section for each volume is 140 μm² per μm³ and ε is −3.1 + 2.2i for the polarisation that absorbs most. The sphere's plasmon needs ε₁ near −3.5 and a small ε₂.", "From 7.34 eV to 7.61 eV, ε₁ is negative for one polarisation and positive for another. But to count as hyperbolic it has to be larger in size than ε₂ in both, and no such range is 0.05 eV wide. Within that stretch it comes nearest at 7.47 eV, where ε is −0.11 + 1.5i at 26° from a and 0.12 + 1.5i at 22° from c."]}, "run_times": {"this_property": ["r²SCAN single point with independent-particle optics (14 atoms, 288 k-points, 144-point k-mesh for the optics, 190 bands, k·p interpolation between the k-points): 62 s on 16 vCPUs (AMD EPYC)."]}}